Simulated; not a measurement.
{"formula": "Ni2FeGe", "space_group": "P4/mmm", "property": "magnetic ground state among collinear orders", "method": {"name": "r²SCAN", "program": "dft", "known_error": "On metals of V to Ni other than oxides and halides in our tests, it told rightly whether a magnet has a net moment or is an antiferromagnet in 82 of 96, made strong magnets' net moments 14% too large on average, and gave moments to 13 of 22 that have no magnetic order. Its competing phases and elements may have used any of our builds. Put on one zero, their energies agreed within 0.13 meV per atom in nine of ten, but about one magnetic run in fifty ended in another state."}, "notes": ["The moments are spins alone, and a site's is that within a sphere whose radius is about 0.4 of its atom's shortest bond.", "r²SCAN puts the magnetic metals Cr, Fe and Co too low in energy beside many of their compounds, so one that has been made can seem unstable, most of all where that element is among its competing phases.", "Plain r²SCAN's moments in the antiferromagnetic metals that we tested were about right where the measured ones are large, but 1 to 2 μB too high where those are about 2 μB or less. Plain r²SCAN also gives moments, small or large, to many metals that have no magnetic order."], "caution": "Some of these results are doubtful; see the notes after them.", "structure": {"cell": {"a": 3.584, "c": 3.596}, "sites": [["Ni", "2e", 0, 0.5, 0.5], ["Fe", "1a", 0, 0, 0], ["Ge", "1c", 0.5, 0.5, 0]], "relaxed_in": "r²SCAN", "starting_structure": "a calculated one from the Alexandria database"}, "values": {"magnetic_order": "antiferromagnetic", "kind_of_order_is_decided_in_this_method": true, "net_moment_μB_per_formula_unit": 0.0, "site_moments_μB": {"Fe": [2.84, -2.84], "Ge": [0.04, -0.04]}, "list_of_orders": [{"order": "the ground state's order (spins opposed in 1/3 of the Fe–Fe pairs at 3.59 Å)", "energy_meV_per_magnetic_atom": -36}, {"order": "parallel spins", "energy_meV_per_magnetic_atom": 0}, {"order": "spins opposed in 2/3 of the Fe–Fe pairs at 3.59 Å", "energy_meV_per_magnetic_atom": 35}, {"order": "spins opposed in all of the Fe–Fe pairs at 3.59 Å", "energy_meV_per_magnetic_atom": 187}]}, "ground_state": {"method": "r²SCAN", "program": "dft", "energy_above_hull_meV_per_atom": 62}, "notes_on_the_results": {"notes": ["By their coarse meshes of k-points, the list's energies can be several meV off.", "Spins are opposed in 1/3 of the Fe–Fe pairs at 3.59 Å and in 2/3 at 5.07 Å. The spins form alternating (001) layers, 3.6 Å apart.", "This is the lowest state found from eight collinear starts. The list's distances and energies, per Fe, are from rougher runs with fewer k-points, on the structure relaxed from parallel spins. With the full k-points, and relaxed only where that promised a gain, this state lies 37 meV per Fe below parallel spins. Relaxing this order promised next to no gain, so its structure is the one to which the parallel start relaxed. The list leaves out further states, from +40 up."]}}